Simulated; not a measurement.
{"formula": "CuAl(SO4)2Cl·14H2O", "space_group": "P-1", "property": "orbital make-up of the electronic states", "method": {"name": "r²SCAN+U+rVV10 (U = 3 eV on Cu), with Löwdin's projections of the states", "program": "our DFT code", "known_error": "In our tests on eleven compounds of Cr to Ni, VASP's U, which acts on other orbitals than our DFT code's, gave the d states 1 to 9 points more of the valence edge, in one made the lowest empty state another band's, and moved the d states' centre up by up to 0.4 eV and the anion's p down by up to 0.6 in the five where those were compared, while another choice of orbitals often changes a share by 10 to 60% of itself."}, "notes": ["Our DFT code projects the states on free atoms' orbitals, made orthogonal by Löwdin's method, and our own script averages over energy, so counts and shares are approximate.", "A shell's centre is the mean energy of the middle 80% of its filled states, over all its element's atoms, and its marks are the means around their 10% and 90% points. Its count includes its share of the bonds, so a formally empty shell has one too.", "What a shell has below the lowest energy that is counted, as in the 2s bands of N, O and F, is left out, so its count can be short.", "Energies are from the valence-band top, and states are counted down to −12 eV. A shell may have gaps between its marks, so its centre is a mean and needn't be a level. Weight in a distant band can pull a mark far out, and the centre too.", "The U lowers the filled states of the shell that it acts on and raises the empty ones, so these figures depend on its size.", "The shares of the highest filled and the lowest empty state are means over any states that are degenerate with them. Those within 0.3 eV can differ, since a flatter band nearby can outweigh that state.", "The rest of the states lies in shells that aren't named, such as most elements' outer s, or in no orbital, as between the atoms. Most metals' empty p shells aren't projected on, so their neighbours' counts and shares take in part of that weight.", "The remaining notes are on the crystal's structure and ground state.", "In our tests on ten oxides and oxychlorides of divalent Cu, the gap in r²SCAN with a U missed measured ones by 0.4 eV on average, and was from 1.0 too narrow to 0.4 too wide.", "r²SCAN+U+rVV10 can choose the wrong magnetic order, or give one to a crystal that really has none."], "caution": "The crystal's structure or ground state is in some doubt; see the notes after the results.", "values": {"filled_shells": {"Cu 3d": {"electrons_per_atom": 9.1, "centre_eV": -2.74, "lower_mark_eV": -5.2, "upper_mark_eV": -0.6}, "Al 3p": {"electrons_per_atom": 0.7, "centre_eV": -5.32, "lower_mark_eV": -7.5, "upper_mark_eV": -2.8}, "H 1s": {"electrons_per_atom": 0.4, "centre_eV": -7.13, "lower_mark_eV": -8.3, "upper_mark_eV": -4.2}, "S 3p": {"electrons_per_atom": 1.2, "centre_eV": -5.87, "lower_mark_eV": -7.7, "upper_mark_eV": -3.8}, "Cl 3p": {"electrons_per_atom": 5.6, "centre_eV": -0.51, "lower_mark_eV": -1.6, "upper_mark_eV": -0.2}, "O 2p": {"electrons_per_atom": 5.0, "centre_eV": -3.63, "lower_mark_eV": -7.7, "upper_mark_eV": -0.6}}, "shares_within_0.3_eV_of_the_valence_band_top_percent": {"O 2p": 43, "Cl 3p": 41, "Cu 3d": 14, "the rest": 2}, "shares_within_0.3_eV_of_the_conduction_band_bottom_percent": {"Cu 3d": 75, "O 2p": 17, "H 1s": 1, "Cl 3p": 1, "the rest": 7}, "shares_of_the_highest_filled_state_percent": {"O 2p": 49, "Cu 3d": 44, "Cl 3p": 4, "the rest": 3}, "shares_of_the_lowest_empty_state_percent": {"Cu 3d": 77, "O 2p": 15, "H 1s": 1, "the rest": 7}, "other_spins_edge_below_the_valence_band_top_eV": 0.14, "other_spins_edge_above_the_conduction_band_bottom_eV": 2.47, "top_and_bottom_have_opposite_spins": false}, "structure": {"cell": {"a": 6.181, "b": 6.256, "c": 13.044, "alpha": 82.85, "beta": 87.73, "gamma": 85.51}, "sites": [["Cu", "1a", 0, 0, 0], ["Al", "1f", 0.5, 0, 0.5], ["H", "2i", 0.004, 0.3882, 0.9016], ["H", "2i", 0.0386, 0.791, 0.8135], ["H", "2i", 0.0817, 1.0369, 0.7829], ["H", "2i", 0.126, 0.1928, 0.4699], ["H", "2i", 0.2101, 0.3518, 0.9723], ["H", "2i", 0.1718, 0.1911, 0.5901], ["H", "2i", 0.2738, 0.7019, 0.5937], ["H", "2i", 0.3561, 0.9944, 0.1061], ["H", "2i", 0.3509, 0.7861, 0.3666], ["H", "2i", 0.3638, 0.7855, 0.0432], ["H", "2i", 0.3821, 0.2768, 0.1809], ["H", "2i", 0.3882, 0.8593, 0.8216], ["H", "2i", 0.421, 0.0147, 0.3067], ["H", "2i", 0.4686, 0.3761, 0.3982], ["S", "2i", 0.0706, 0.5118, 0.3062], ["Cl", "1e", 0.5, 0.5, 0], ["O", "2i", 0.0206, 0.6654, 0.6228], ["O", "2i", 0.0759, 0.2896, 0.6968], ["O", "2i", 0.0694, 0.2984, 0.9615], ["O", "2i", 0.098, 0.4441, 0.201], ["O", "2i", 0.1182, 0.9093, 0.8321], ["O", "2i", 0.2167, 0.1228, 0.5273], ["O", "2i", 0.2864, 0.5513, 0.3434], ["O", "2i", 0.2893, 0.9264, 0.052], ["O", "2i", 0.4, 0.9293, 0.3761], ["O", "2i", 0.4229, 0.7324, 0.5681], ["O", "2i", 0.4539, 0.1323, 0.1943]], "relaxed_in": "r²SCAN+U+rVV10 (U = 3 eV on Cu)", "starting_structure": "a measured one from the Crystallography Open Database"}, "ground_state": {"method": "r²SCAN+U+rVV10", "program": "our DFT code", "energy_above_hull_meV_per_atom": 1, "magnetic_order": "ferromagnetic", "kind_of_order_is_decided_in_this_method": false}, "notes_on_the_results": {"notes": ["The remaining notes are on the crystal's structure and ground state.", "The magnetic order is undecided, since the lowest states are too close to rank with confidence.", "The gap depends on the order: in r²SCAN+U+rVV10 and on the same k-points, another state, with opposed spins and no net moment, has a gap that is 0.06 eV wider.", "The electrons with a U may settle in several states, and this is the lowest that a search found in this cell."]}, "run_times": {"this_property": ["Our DFT code, r²SCAN+U+rVV10 single point with density of states (55 atoms, 48 k-points, 405-point k-mesh for the density of states, spin-polarised): 4.7 min on 16 vCPUs (AMD EPYC)."]}}